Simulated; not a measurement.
{"formula": "NaPb", "space_group": "I4_1/acd", "property": "effective masses", "method": {"name": "r²SCAN without spin–orbit coupling or phonons, as the bare bands' conductivity masses, averaged over each edge's carriers at 300 K", "program": "Our DFT code and BoltzTraP2 26.3.1", "known_error": "In our tests against HSE06 with spin–orbit coupling, r²SCAN's mean masses were 8% off for the electrons of 12 semiconductors and 13% off for the holes of nine, which were mostly too light."}, "notes": ["A carrier's mass is the harmonic mean over directions.", "The distance to the next band is the least at one k-point, among the states within 0.1 eV of the edge.", "Spin–orbit coupling on its heavy atoms can change the masses markedly.", "Coordinates of k are in the reciprocal axes of the conventional cell.", "The remaining notes are on the crystal's structure and ground state.", "Without spin–orbit coupling, the gap in r²SCAN of a compound of Pb, Bi or Po can be far wider than the real one, as it is in PbTe and Bi₂Te₃."], "caution": "The crystal's structure or ground state is in some doubt; see the notes after the results.", "values": {"electron_mass_mₑ": 0.26, "electron_masses_by_direction_mₑ": {"in the ab plane": 0.25, "along c": 0.29}, "electron_density_of_states_mass_mₑ": 0.63, "effective_density_of_conduction_states_at_300_K_per_cm3": 1.3e+19, "conduction_bottom_at": "zone-boundary point k = (0.5, 0.5, 0)", "distance_to_the_next_conduction_band_eV": 0.0, "hole_mass_mₑ": 0.16, "hole_masses_by_direction_mₑ": {"in the ab plane": 0.2, "along c": 0.11}, "hole_density_of_states_mass_mₑ": 0.22, "effective_density_of_valence_states_at_300_K_per_cm3": 2.6e+18, "valence_top_at": "near k = (0, 0, 0.95)", "distance_to_the_next_valence_band_eV": 0.0}, "structure": {"origin_choice": 2, "cell": {"a": 10.589, "c": 17.844}, "sites": [["Na", "16e", 0.117, 0, 0.25], ["Na", "16f", 0.1283, 0.3783, 0.125], ["Pb", "32g", 0.0697, 0.1193, 0.4381]], "relaxed_in": "r²SCAN", "starting_structure": "a measured one from the Crystallography Open Database"}, "ground_state": {"method": "r²SCAN", "program": "our DFT code", "energy_above_hull_meV_per_atom": 0, "magnetic_order": "none"}, "notes_on_the_results": {"notes": ["Two bands meet at the conduction bottom, to within 5 meV.", "The remaining notes are on the crystal's structure and ground state.", "Only estimates put some other structures of this formula higher, so one may still be lower. They rest partly on stored DFT results in ABINIT's r²SCAN and our DFT code's r²SCAN, shifted by a fit to the scale of our DFT code's r²SCAN, and partly on a structure that a learned potential relaxed, and DFT didn't.", "The ground state's band edges weren't searched for again with spin–orbit coupling, so its gap with that may be too wide."]}, "run_times": {"this_property": ["Our DFT code, r²SCAN single point with band energies, 6 runs (32 atoms, 3×3×3 k-mesh): from 20 s (bands at 12 k-points) to 3.0 min (bands at 320 k-points) on 16 vCPUs (AMD EPYC), summing to 10 min.", "BoltzTraP2, band interpolation and Boltzmann transport (32 atoms, 9 bands, 567 irreducible k-points): 9 s on 4 vCPUs (AMD EPYC).", "Together these used 2.7 vCPU-hours."]}}